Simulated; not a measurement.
{"formula": "AgCuCr2O4", "space_group": "P-6m2", "property": "infrared spectrum", "method": {"name": "r²SCAN+U (U = 1 eV on Cr), from the harmonic vibrations at Γ and the Born charges, with those charges from Berry phases, and with the electronic permittivity in HSE06", "program": "dft", "known_error": "In our tests of r²SCAN on 200 measured infrared and Raman lines of 41 crystals, half of the frequencies were within 1.6% and nine in ten within 7%, soft ones worst, but no intensity was compared with a measurement; none of those tests was on a magnet."}, "notes": ["In our tests HSE06's electronic permittivity was 5% below the measured one in MnO, and 7 to 25% below PBEsol+U's in four oxides.", "By symmetry, the optical modes are 3A1′ + 3E″, seen in Raman spectra alone; 4A2″, seen in infrared spectra alone; and 4E′, seen in both Raman and infrared spectra.", "Only a few kinds of bond are examined in naming a mode's motion, so it may also stretch others.", "The magnetic order has less symmetry than the atoms, and the modes are averaged over its domains, so any splitting that it causes is left out.", "The lines are at their harmonic, transverse frequencies. Stability away from Γ wasn't calculated. Intensities are areas, averaged over directions and for a mole of the formula as it's written. A relative one has the largest as 100, and is null where symmetry forbids the line. Brackets give the direction of the field that is absorbed. Only the main shares of the kinetic energy are given.", "The remaining notes are on the crystal's structure and ground state.", "In our tests on oxides, the gap in r²SCAN with a U missed measured ones by 0.5 eV on average, and was about as often too wide as too narrow.", "r²SCAN+U can choose the wrong magnetic order, or give one to a crystal that really has none."], "caution": "The crystal's structure or ground state is in some doubt; see the notes after the results.", "values": {"infrared_active_lines": 8, "strongest_line_cm-1": 499, "its_intensity_km_per_mol": 3137, "total_intensity_km_per_mol": 4326, "highest_polar_longitudinal_frequency_cm-1": 758, "lines": [{"frequency_cm-1": 49, "symmetry": "E″", "relative_intensity": null, "raman_active": true, "kinetic_energy": "Cr 64%, O 36%"}, {"frequency_cm-1": 71, "symmetry": "E′ (⊥ c)", "relative_intensity": 0, "raman_active": true, "kinetic_energy": "Ag 67%, Cu 17%"}, {"frequency_cm-1": 132, "symmetry": "E′ (⊥ c)", "relative_intensity": 0, "raman_active": true, "kinetic_energy": "Cu 64%, Cr 25%"}, {"frequency_cm-1": 209, "symmetry": "A2″ (∥ c)", "relative_intensity": 0, "raman_active": false, "kinetic_energy": "Ag 55%, Cu 33%"}, {"frequency_cm-1": 245, "symmetry": "A1′", "relative_intensity": null, "raman_active": true, "kinetic_energy": "Cr 79%, O 21%"}, {"frequency_cm-1": 353, "symmetry": "A2″ (∥ c)", "relative_intensity": 0, "raman_active": false, "kinetic_energy": "Cr 48%, Cu 38%"}, {"frequency_cm-1": 454, "symmetry": "E″", "relative_intensity": null, "raman_active": true, "kinetic_energy": "O 100%"}, {"frequency_cm-1": 467, "symmetry": "E′ (⊥ c)", "relative_intensity": 4, "raman_active": true, "kinetic_energy": "O 98%"}, {"frequency_cm-1": 486, "symmetry": "E″", "relative_intensity": null, "raman_active": true, "kinetic_energy": "O 64%, Cr 36%"}, {"frequency_cm-1": 499, "symmetry": "E′ (⊥ c)", "relative_intensity": 100, "raman_active": true, "kinetic_energy": "O 68%, Cr 32%"}, {"frequency_cm-1": 640, "symmetry": "A2″ (∥ c)", "relative_intensity": 28, "raman_active": false, "kinetic_energy": "O 81%, Cr 16%"}, {"frequency_cm-1": 654, "symmetry": "A1′", "relative_intensity": null, "raman_active": true, "kinetic_energy": "O 92%"}, {"frequency_cm-1": 714, "symmetry": "A1′", "relative_intensity": null, "raman_active": true, "kinetic_energy": "O 87%", "motion": "stretches Cu–O"}, {"frequency_cm-1": 727, "symmetry": "A2″ (∥ c)", "relative_intensity": 6, "raman_active": false, "kinetic_energy": "O 87%", "motion": "stretches Cu–O"}]}, "structure": {"cell": {"a": 2.978, "c": 11.902}, "sites": [["Ag", "1a", 0, 0, 0], ["Cu", "1d", "1/3", "2/3", 0.5], ["Cr", "2i", "2/3", "1/3", 0.2608], ["O", "2g", 0, 0, 0.1763], ["O", "2h", "1/3", "2/3", 0.3457]], "relaxed_in": "r²SCAN+U (U = 1 eV on Cr)", "starting_structure": "a calculated one from the Open Quantum Materials Database"}, "ground_state": {"method": "r²SCAN+U", "program": "dft", "energy_above_hull_meV_per_atom": 0, "magnetic_order": "antiferromagnetic"}, "notes_on_the_results": {"notes": ["The Born charges, as means over directions and each element's atoms, are 1.11 for Ag, 0.88 for Cu, 3.10 for Cr and −2.05 for O. A line's dipole needn't follow from the mean Born charges, since their principal values run from 0.71 to 1.90 for Ag, from 0.57 to 1.52 for Cu and from 2.01 to 3.65 for Cr.", "The remaining notes are on the crystal's structure and ground state.", "In its magnetic order, a distortion strains the crystal by up to 0.3% and shifts atoms by up to 0.01 Å, which is averaged out in the structure that is given."]}, "run_times": {"this_property": ["r²SCAN+U finite-difference Γ-point phonons with their ground state (32 atoms, 48 k-points, spin-polarised): 28 min on 16 vCPUs (Intel Xeon).", "r²SCAN+U single point with Berry-phase polarisation, 27 runs (32 atoms, 150 k-points, spin-polarised): 84 s to 4.8 min each on 16 vCPUs (Intel Xeon), summing to 85 min.", "HSE06 single point (32 atoms, 12 k-points, spin-polarised): 2.9 min on 16 vCPUs (Intel Xeon).", "HSE06 DFPT permittivity and Born charges with their ground state (32 atoms, 12 k-points, further k-points of its own for the field's response, spin-polarised): 16 min on 32 vCPUs (Intel Xeon).", "Together these used 39 vCPU-hours."]}}